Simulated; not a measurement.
{"formula": "K2NiF4", "space_group": "I4/mmm", "property": "lattice thermal conductivity", "of": {"temperature_K": 600}, "method": {"name": "the phonons' Boltzmann equation with three-phonon, four-phonon and isotope scattering but none by spins, and wave-like tunnelling between branches, on forces from r²SCAN+U", "program": "The DFT code, phono3py 4.13 and FourPhonon 1.3, with our own scripts for the force constants", "known_error": "In our tests near 300 K, some in PBEsol, crystals that were too anharmonic for this method or had imaginary modes came out at 0.3 to 4 times the measured value."}, "notes": ["An element's sites are numbered in the order in which the structure lists them.", "Wavevectors q are in the reciprocal axes of the conventional cell.", "The remaining notes are on the crystal's structure and ground state.", "In our tests on five chlorides and bromides, the gap in r²SCAN with a U was up to 1.5 eV too narrow. We have tested no fluoride, whose gap may be several eV too narrow.", "r²SCAN+U can choose the wrong magnetic order, or give one to a crystal that really has none."], "caution": "Some of these results are doubtful; see the notes after them.", "values": {"conductivity_W_per_m_K": null}, "structure": {"cell": {"a": 4.01, "c": 13.039}, "sites": [["K", "4e", 0, 0, 0.3548], ["Ni", "2a", 0, 0, 0], ["F", "4c", 0, 0.5, 0], ["F", "4e", 0, 0, 0.1539]], "relaxed_in": "r²SCAN+U (U = 2.4 eV on Ni)", "starting_structure": "a measured one from the Crystallography Open Database"}, "ground_state": {"method": "r²SCAN+U", "program": "dft", "energy_above_hull_meV_per_atom": 0, "magnetic_order": "antiferromagnetic"}, "notes_on_the_results": {"notes": ["The conductivity isn't settled, since in displacements as large as thermal motion's at 600 K the cubic forces are 35.4% of the harmonic ones, and we trust force constants of the lattice at rest only up to 30%. The fitted force constants give no imaginary phonon.", "Its phonons' widths are on average 13.3% of their frequencies, where we trust this perturbation theory only up to 8%. Without four-phonon scattering, whose calculated rates are unsure once they are so high, the mean width would be 6.5%. The solution itself came to 1.43 W/(m K), as a mean over directions. That and the figures below may be far off, and count as no values. In our tests, crystals that were too anharmonic mostly came out at 0.4 to 0.9 times their measured conductivities, but CuI at 4 times. The force constants were fitted to the forces in 50 randomly displaced supercells, with Born charges found by perturbation theory with PBEsol+U, on the crystal as relaxed in that, with a U of 6.2 eV on Ni.", "By direction, the solution came to 1.58 W/(m K) in the plane of a and b, and 1.12 along c.", "The forces are those of the antiferromagnetic state that was calculated, at 0 K. Its spins then have less symmetry than the crystal, so the fit averages the force constants over their domains, and misses the harmonic forces by 0.4%. Heat that the spins carry is left out, and so is their scattering of phonons. That scattering would lower the lattice's part, above all where the spins are disordered. In our test at 300 K, MnF₂, MnO and MnTe, and NiO and Fe₂O₃ with a U, came out at 0.7 to 1.4 times their measured conductivities, but Cr₂O₃ at 3.4 times.", "The heat capacity is 2.69 MJ/(m³ K). In displacements as large as classical thermal motion's, the cubic forces are 35% of the harmonic ones. The strongest bonds set that figure, which says little of a loosely held atom. Over all the modes, most of which carry little heat, the phonons' widths are on average 13.3% of their frequencies, and would be 6.5% without four-phonon scattering. Four-phonon collisions make 26% of the scattering of those that carry the heat.", "Half of the heat is carried by phonons below 61 cm⁻¹, and nine tenths below 269, in a spectrum that reaches 524. Half is carried by free paths of over 5.4 nm, in modes that hold 1.0% of the heat capacity. Half is carried by phonons that are faster than 2.6 km/s, and half by those that live longer than 1.6 ps. These medians follow whichever modes still carry the heat, so more scattering can raise them.", "By frequency, in steps of 50 cm⁻¹ from zero, the shares of the heat are 40, 31, 9, 5, 4, 5 and 2%, with 5% above 350. By branch, counted from the lowest at each wavevector, the first 6 carry 25, 25, 23, 1, 2 and 1%, and the other 15 together 22%.", "These are the 8 modes with the largest shares of the heat on this mesh of 1,690 wavevectors, each with its number of equivalent wavevectors, its frequency, speed and lifetime, and their joint share: branch 3 at q = (1/13, 0, 1/5), ×8, 42 cm⁻¹, 5.1 km/s, 6.1 ps, 4.5%; branch 3 at q = (1/13, 0, 0), ×4, 37 cm⁻¹, 5.6 km/s, 7.2 ps, 4.0%; branch 1 at q = (1/13, 0, 0), ×4, 15 cm⁻¹, 2.4 km/s, 31 ps, 3.2%; branch 2 at q = (0, 0, 1/5), ×2, 12 cm⁻¹, 2.2 km/s, 81 ps, 2.6%; branch 1 at q = (0, 0, 1/5), ×2, 12 cm⁻¹, 2.2 km/s, 81 ps, 2.6%; branch 2 at q = (1/13, 0, 1/5), ×8, 26 cm⁻¹, 3.4 km/s, 6.1 ps, 1.9%; branch 2 at q = (1/13, 1/13, 1/5), ×8, 34 cm⁻¹, 3.3 km/s, 6.6 ps, 1.9%; branch 3 at q = (0, 0, 1/5), ×2, 27 cm⁻¹, 5.3 km/s, 7.7 ps, 1.4%. The modes nearest Γ also stand for the longer waves that the mesh misses, so their shares, and those of the lowest frequencies, depend on the mesh. The four-phonon rates are sampled at random, so the lifetime and share of a mode that is scattered mostly that way can be far off.", "It would be 36% higher without four-phonon scattering, the same with one isotope of each element, and the same by relaxation times, which treat every collision as resisting the flow. Tunnelling between modes gives 26% of it, or 0.37 W/(m K), which is left out of the shares of the heat above. Our own correction for the longest sound waves, which phono3py's mesh samples poorly, gives 8% of the conductivity. In grains of 100 nm, whose walls scatter every phonon, it is 1.28 W/(m K), or 90% as much. That includes 0.37 W/(m K) of tunnelling, which was calculated again with the walls' scattering added to the modes' widths. Of the heat in those grains, tunnelling aside, half is carried below 72 cm⁻¹ and nine tenths below 273, and the lowest three branches carry 70%. With tunnelling, the conductivity within such a grain is 1.46 W/(m K) along a, 1.46 along b and 0.93 along c. Tunnelling isn't calculated again for the mean values without four-phonon scattering and with one isotope of each element, but is held at 0.37 W/(m K).", "By the fitted force constants, the lowest optical mode at Γ is 111 cm⁻¹, moving the atoms mostly perpendicular to c, with 96% of its kinetic energy on K; and the lowest mode of the waves that double the cell, at the zone-boundary point q = (0, 0, 1), is 41 cm⁻¹, moving the atoms mostly perpendicular to c, with 37% of its kinetic energy on F (20% on F1 and 16% on F2), 32% on K and 31% on Ni. A mode can be low because its atoms are heavy, so these shares needn't show which atom is held most loosely.", "At 600 K its phonons are strongly damped. Heat then also shifts their frequencies, which is left out, and can change the value by a third or more.", "A separate calculation of its harmonic spectrum, by frozen waves, found no imaginary mode at its own wavevectors."]}, "run_times": {"this_property": ["Drawing of randomly displaced supercells: 1 s on 4 vCPUs (AMD EPYC).", "r²SCAN+U single point, 54 runs (spin-polarised): from 9 s (56 atoms, 4 k-points) to 33 s (70 atoms, 6 k-points) on 16 vCPUs (AMD EPYC), summing to 16 min.", "PBEsol+U single point, 2 runs (14 atoms, spin-polarised): 12 s (48 k-points) and 16 s (200 k-points) on 4 vCPUs (AMD EPYC).", "PBEsol+U relaxation (14 atoms, 48 k-points, spin-polarised, 5 steps): 14 s on 4 vCPUs (AMD EPYC).", "PBEsol+U single point with band energies (14 atoms, 200 k-points, bands at 60 k-points, spin-polarised): 13 s on 16 vCPUs (AMD EPYC).", "PBEsol+U single point with band energies (14 atoms, 200 k-points, bands at 17 k-points, spin-polarised): 21 s on 4 vCPUs (AMD EPYC).", "PBEsol+U DFPT permittivity and Born charges with their ground state (14 atoms, 48 k-points, further k-points of its own for the field's response, spin-polarised): 16 s on 16 vCPUs (AMD EPYC).", "phono3py and FourPhonon, phonon Boltzmann transport with three-phonon scattering and randomly sampled four-phonon processes, after a fit of force constants to given forces (7 atoms, 1,690 three-phonon q-points): 3.6 min on 16 vCPUs (AMD EPYC).", "Together these used 5.5 vCPU-hours."]}}